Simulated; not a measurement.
{"formula": "TaAu4Zn5", "space_group": "P4/mmm", "property": "electric field gradients and quadrupole couplings", "method": {"name": "r²SCAN", "program": "dft", "known_error": "These runs use's own PAW data, which differ from the ground state's."}, "notes": ["The gradients are for atoms at rest. Vzz is the tensor's principal value of largest size. A coupling is the size of eQVzz/h, for the isotope's tabulated quadrupole moment Q (Stone, IAEA, INDC(NDS)-0833, 2021). A site's number counts its element's sites in the structure's order.", "Spin–orbit coupling is left out, which can move the gradients at and beside Ta and Au. In our tests it moved some heavy elements' by next to nothing, and Bi's in Bi₂Se₃ by over half."], "caution": "Some of these results are doubtful; see the notes after them.", "structure": {"cell": {"a": 2.935, "c": 18.16}, "sites": [["Ta", "1a", 0, 0, 0], ["Au", "2g", 0, 0, 0.2032], ["Au", "2g", 0, 0, 0.401], ["Zn", "1d", 0.5, 0.5, 0.5], ["Zn", "2h", 0.5, 0.5, 0.1046], ["Zn", "2h", 0.5, 0.5, 0.3015]], "relaxed_in": "r²SCAN", "starting_structure": "a calculated one from the Alexandria database"}, "values": {"sites": {"Ta": {"Vzz_1e21_V_per_m2": 19.3, "asymmetry": 0.0, "isotope": "181Ta", "quadrupole_coupling_size_MHz": 1481, "highest_NQR_line_MHz": 317}, "Au1": {"Vzz_1e21_V_per_m2": 5.55, "asymmetry": 0.0, "Vzz_axis": "along c", "isotope": "197Au", "quadrupole_coupling_size_MHz": 73.4, "highest_NQR_line_MHz": 36.7}, "Au2": {"Vzz_1e21_V_per_m2": 8.51, "asymmetry": 0.0, "Vzz_axis": "along c", "isotope": "197Au", "quadrupole_coupling_size_MHz": 113, "highest_NQR_line_MHz": 56.3}, "Zn1": {"Vzz_1e21_V_per_m2": -0.83, "asymmetry": 0.0, "isotope": "67Zn", "quadrupole_coupling_size_MHz": 2.44, "highest_NQR_line_MHz": 0.732}, "Zn2": {"Vzz_1e21_V_per_m2": -1.35, "asymmetry": 0.0, "isotope": "67Zn", "quadrupole_coupling_size_MHz": 3.97, "highest_NQR_line_MHz": 1.19}, "Zn3": {"Vzz_1e21_V_per_m2": -0.61, "asymmetry": 0.0, "isotope": "67Zn", "quadrupole_coupling_size_MHz": 1.79, "highest_NQR_line_MHz": 0.537}}}, "ground_state": {"method": "r²SCAN", "program": "dft", "energy_above_hull_meV_per_atom": 46, "magnetic_order": "none"}, "notes_on_the_results": {"notes": ["By Löwdin's projections in the DFT code, Au1's d orbitals hold 9.78 electrons, and dxy + dx²−y² − (dxz + dyz)/2 − dz² is 0.00, with z along the axis of Vzz; Au2's d orbitals hold 9.78 electrons, and dxy + dx²−y² − (dxz + dyz)/2 − dz² is 0.00, with z along the axis of Vzz. These counts move charge from anions to cations, so they compare only between sites with like neighbours, and to about 0.03 electron. A positive imbalance makes Vzz more positive, but uneven p orbitals, which aren't counted, often outweigh it.", "The gradient at Au1 and Au2 is less sure than the known error says. Those of linear gold(I) were 11 to 38% too small, and those of square-planar gold(III) up to 1.9 mm/s off, most of all where the measured one is near zero.", "At Ta, Zn1, Zn2 and Zn3, a coarser mesh of k-points may change the gradient by up to a quarter, or by 0.04 × 10²¹ V/m² where it is small."]}, "run_times": {"this_property": ["r²SCAN single point with electric field gradients (10 atoms, 2,400 k-points): 57 s on 4 vCPUs (Intel Xeon).", "r²SCAN single point with electric field gradients on a coarser k-mesh as a check (10 atoms, 1,350 k-points): 60 s on 4 vCPUs (Intel Xeon).", "r²SCAN single point (10 atoms, 576 k-points): 30 s on 4 vCPUs (AMD EPYC).", "Together these used 9.8 vCPU-minutes."]}}